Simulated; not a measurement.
{"material": "Cu(001) on Sr-ended SrVO₃(001) (cubic perovskite structure)", "family": "metal films on metallic oxides", "design": {"metal": "Cu(001)", "substrate": "SrVO3(001):Sr"}, "interface": "Cu(001) on Sr-ended SrVO₃(001) (cubic perovskite structure)", "metal_structure": "fcc", "model": "A clean film on a clean face, at 0 K. It is strained to a common cell with at least six of its atoms to a layer, and never to a smaller one or a multiple of that, even where the two lattices match, so it usually meets the face at many different sites. The work of adhesion is the work to part them, or twice the metal's surface energy if that is less. The contact angle follows from it by the Young–Dupré equation.", "method": "r²SCAN+rVV10 with PAW, in the DFT code. The learned potential PET-MAD searched for the face's reconstruction and the film's placing, and DFT relaxed the lowest that it found, with the ceramic's lower half held and the film's outer layers rigid. There is no dipole correction. Each material's crystal, the ceramic's surface energy and the metal's were calculated once beforehand, and aren't among this design's timed runs. The crystals are from the DFT code, and a surface energy whose method isn't given above is from the DFT code.", "check_against_measurements": {"summary": "No measurement of wetting was found for these crystals, so the values are unchecked. On insulating oxides and halides, the same method's changes were 0.73 J/m² off, against 0.84 for predicting none.", "properties": {}}, "known_limit": "There is no Hubbard U, and no spin unless the metal is a magnet, so the oxide's metal ions at the cut face may be poorly described.", "warnings": ["This face's ending names its highest atoms, or an ionic crystal's highest cation, which needn't make up its whole outer plane."], "work_of_adhesion_J_per_m2": 0.97, "work_to_part_J_per_m2": 0.97, "work_to_part_before_sides_relax_J_per_m2": 1.19, "work_to_part_by_PET_MAD_J_per_m2": 0.66, "given_back_as_sides_relax_J_per_m2": {"film": 0.02, "ceramic": 0.21}, "contact_angle_degrees": 121, "metal_surface_energy_J_per_m2": 2.02, "ceramic_surface_energy_mean_of_both_faces_J_per_m2": 1.51, "first_layer_above_highest_ceramic_atom_angstrom": 3.0, "first_layer_to_nearest_ceramic_atom": {"Cu–Sr": {"least_angstrom": 3.12, "mean_angstrom": 3.38, "film_atoms": 9, "film_atoms_near_the_least": 6, "near_means_within_angstrom": 0.35}, "Cu–O": {"least_angstrom": 2.93, "mean_angstrom": 3.38, "film_atoms": 9, "film_atoms_near_the_least": 3, "near_means_within_angstrom": 0.35}, "Cu–V": {"least_angstrom": 4.73, "mean_angstrom": 5.06, "film_atoms": 9, "film_atoms_near_the_least": 4, "near_means_within_angstrom": 0.35}}, "in_the_top_angstrom_of_a_cell_of_the_bare_face": "1 O and 1 Sr", "area_angstrom2": 58.3, "film_principal_strains": [0.0108, 0.0108], "angle_as_laid_between_film_shortest_in_plane_bond_and_face_shortest_repeat_degrees": 0.0, "k_mesh": [3, 3, 1], "crystals": ["SrVO₃ is indexed in Pm-3m, with a = 3.818 Å, as DFT relaxed it. It started from the Crystallography Open Database's entry 1512117, which PET-MAD relaxed first."], "structure_relaxed_by_PET_MAD": {"cell_angstrom": [[7.636, 0.0, 0.0], [0.0, 7.636, 0.0], [0.0, 0.0, 28.893]], "elements": ["Sr", "Sr", "Sr", "Sr", "O", "O", "O", "O", "V", "V", "V", "V", "O", "O", "O", "O", "O", "O", "O", "O", "Sr", "Sr", "Sr", "Sr", "O", "O", "O", "O", "V", "V", "V", "V", "O", "O", "O", "O", "O", "O", "O", "O", "Sr", "Sr", "Sr", "Sr", "O", "O", "O", "O", "V", "V", "V", "V", "O", "O", "O", "O", "O", "O", "O", "O", "Cu", "Cu", "Cu", "Cu", "Cu", "Cu", "Cu", "Cu", "Cu", "Cu", "Cu", "Cu", "Cu", "Cu", "Cu", "Cu", "Cu", "Cu", "Cu", "Cu", "Cu", "Cu", "Cu", "Cu", "Cu", "Cu", "Cu", "Cu", "Cu", "Cu", "Cu", "Cu", "Cu", "Cu", "Cu", "Cu"], "positions_angstrom": [[-0.015, 7.646, 15.023], [-0.014, 3.818, 15.047], [3.814, 7.645, 15.048], [3.817, 3.814, 15.053], [1.902, 5.734, 14.995], [1.906, 1.908, 15.001], [5.73, 5.732, 15.001], [5.73, 1.907, 15.011], [1.904, 5.73, 13.195], [1.904, 1.913, 13.191], [5.72, 5.73, 13.191], [5.72, 1.914, 13.185], [-0.003, 5.728, 13.136], [-0.002, 1.913, 13.141], [3.817, 5.728, 13.146], [3.817, 1.913, 13.147], [1.907, 7.639, 13.136], [1.907, 3.82, 13.145], [5.722, 7.638, 13.14], [5.723, 3.819, 13.147], [-0.001, -0.0, 11.215], [-0.002, 3.82, 11.215], [3.814, -0.0, 11.215], [3.814, 3.82, 11.215], [1.91, 5.726, 11.225], [1.91, 1.912, 11.226], [5.724, 5.726, 11.226], [5.725, 1.911, 11.229], [1.909, 5.727, 9.314], [1.909, 1.909, 9.314], [5.727, 5.727, 9.314], [5.727, 1.909, 9.314], [0.0, 5.727, 9.314], [0.0, 1.909, 9.314], [3.818, 5.727, 9.314], [3.818, 1.909, 9.314], [1.909, 0.0, 9.314], [1.909, 3.818, 9.314], [5.727, 0.0, 9.314], [5.727, 3.818, 9.314], [0.003, 7.635, 7.322], [0.003, 3.817, 7.322], [3.82, 7.635, 7.322], [3.82, 3.817, 7.322], [1.91, 5.724, 7.396], [1.91, 1.906, 7.396], [5.728, 5.724, 7.396], [5.728, 1.906, 7.396], [1.911, 5.73, 5.61], [1.911, 1.912, 5.61], [5.729, 5.73, 5.61], [5.729, 1.912, 5.61], [0.006, 5.73, 5.5], [0.006, 1.912, 5.5], [3.824, 5.73, 5.5], [3.824, 1.912, 5.5], [1.92, 7.629, 5.5], [1.92, 3.811, 5.5], [5.738, 7.629, 5.5], [5.738, 3.811, 5.5], [8.567, 9.24, 18.036], [8.575, 6.68, 18.09], [8.569, 11.782, 18.146], [6.009, 9.246, 17.955], [6.014, 6.689, 18.036], [6.008, 11.787, 18.099], [11.104, 9.246, 18.098], [11.108, 6.685, 18.146], [11.109, 11.782, 18.192], [9.822, 10.489, 19.843], [9.822, 7.973, 19.822], [9.826, 5.428, 19.858], [7.276, 10.486, 19.8], [7.277, 7.977, 19.775], [7.28, 5.432, 19.822], [4.764, 10.489, 19.827], [4.768, 7.978, 19.801], [4.764, 5.432, 19.843], [8.56, 9.24, 21.612], [8.56, 6.694, 21.612], [8.56, 11.785, 21.612], [6.015, 9.24, 21.612], [6.015, 6.694, 21.612], [6.015, 11.785, 21.612], [11.105, 9.24, 21.612], [11.105, 6.694, 21.612], [11.105, 11.785, 21.612], [9.833, 10.512, 23.393], [9.833, 7.967, 23.393], [9.833, 5.422, 23.393], [7.288, 10.512, 23.393], [7.288, 7.967, 23.393], [7.288, 5.422, 23.393], [4.742, 10.512, 23.393], [4.742, 7.967, 23.393], [4.742, 5.422, 23.393]]}, "structure_relaxed_by_DFT": {"cell_angstrom": [[7.636, 0.0, 0.0], [0.0, 7.636, 0.0], [0.0, 0.0, 28.893]], "elements": ["Sr", "Sr", "Sr", "Sr", "O", "O", "O", "O", "V", "V", "V", "V", "O", "O", "O", "O", "O", "O", "O", "O", "Sr", "Sr", "Sr", "Sr", "O", "O", "O", "O", "V", "V", "V", "V", "O", "O", "O", "O", "O", "O", "O", "O", "Sr", "Sr", "Sr", "Sr", "O", "O", "O", "O", "V", "V", "V", "V", "O", "O", "O", "O", "O", "O", "O", "O", "Cu", "Cu", "Cu", "Cu", "Cu", "Cu", "Cu", "Cu", "Cu", "Cu", "Cu", "Cu", "Cu", "Cu", "Cu", "Cu", "Cu", "Cu", "Cu", "Cu", "Cu", "Cu", "Cu", "Cu", "Cu", "Cu", "Cu", "Cu", "Cu", "Cu", "Cu", "Cu", "Cu", "Cu", "Cu", "Cu"], "positions_angstrom": [[-0.002, 7.638, 14.985], [-0.002, 3.812, 14.993], [3.824, 7.638, 14.992], [3.823, 3.813, 14.999], [1.906, 5.731, 14.962], [1.904, 1.904, 14.97], [5.732, 5.732, 14.97], [5.734, 1.902, 14.981], [1.91, 5.726, 13.169], [1.91, 1.908, 13.166], [5.728, 5.726, 13.166], [5.728, 1.908, 13.163], [0.0, 5.725, 13.116], [-0.0, 1.908, 13.12], [3.82, 5.725, 13.123], [3.82, 1.908, 13.129], [1.911, 7.636, 13.116], [1.91, 3.816, 13.123], [5.728, 7.636, 13.12], [5.728, 3.816, 13.13], [0.002, -0.002, 11.207], [0.002, 3.818, 11.207], [3.817, -0.002, 11.207], [3.817, 3.818, 11.208], [1.911, 5.725, 11.222], [1.911, 1.91, 11.224], [5.726, 5.725, 11.224], [5.726, 1.91, 11.227], [1.909, 5.727, 9.314], [1.909, 1.909, 9.314], [5.727, 5.727, 9.314], [5.727, 1.909, 9.314], [0.0, 5.727, 9.314], [0.0, 1.909, 9.314], [3.818, 5.727, 9.314], [3.818, 1.909, 9.314], [1.909, 0.0, 9.314], [1.909, 3.818, 9.314], [5.727, 0.0, 9.314], [5.727, 3.818, 9.314], [0.003, 7.635, 7.322], [0.003, 3.817, 7.322], [3.82, 7.635, 7.322], [3.82, 3.817, 7.322], [1.91, 5.724, 7.396], [1.91, 1.906, 7.396], [5.728, 5.724, 7.396], [5.728, 1.906, 7.396], [1.911, 5.73, 5.61], [1.911, 1.912, 5.61], [5.729, 5.73, 5.61], [5.729, 1.912, 5.61], [0.006, 5.73, 5.5], [0.006, 1.912, 5.5], [3.824, 5.73, 5.5], [3.824, 1.912, 5.5], [1.92, 7.629, 5.5], [1.92, 3.811, 5.5], [5.738, 7.629, 5.5], [5.738, 3.811, 5.5], [8.568, 9.241, 17.952], [8.568, 6.687, 18.001], [8.568, 11.784, 18.044], [6.012, 9.244, 17.88], [6.014, 6.687, 17.95], [6.016, 11.786, 18.004], [11.105, 9.24, 18.003], [11.106, 6.688, 18.042], [11.107, 11.783, 18.08], [9.828, 10.495, 19.741], [9.827, 7.972, 19.727], [9.829, 5.426, 19.755], [7.281, 10.491, 19.708], [7.28, 7.975, 19.688], [7.283, 5.429, 19.727], [4.762, 10.493, 19.724], [4.764, 7.973, 19.707], [4.76, 5.428, 19.741], [8.563, 9.237, 21.494], [8.563, 6.692, 21.494], [8.563, 11.782, 21.494], [6.018, 9.237, 21.494], [6.018, 6.692, 21.494], [6.018, 11.782, 21.494], [11.109, 9.237, 21.494], [11.109, 6.692, 21.494], [11.109, 11.782, 21.494], [9.836, 10.51, 23.275], [9.836, 7.964, 23.275], [9.836, 5.419, 23.275], [7.291, 10.51, 23.275], [7.291, 7.964, 23.275], [7.291, 5.419, 23.275], [4.746, 10.51, 23.275], [4.746, 7.964, 23.275], [4.746, 5.419, 23.275]]}, "run_times": ["search of a film's placings with PET-MAD (96 atoms): 75 s on 16 vCPUs (AMD EPYC).", "r²SCAN+rVV10 relaxation of a slab, 5 runs (36 to 96 atoms): 21 to 261 s each on 16 vCPUs (AMD EPYC, Intel Xeon).", "r²SCAN+rVV10 relaxation of a joined cell (96 atoms): 293 s on 16 vCPUs (Intel Xeon).", "r²SCAN+rVV10 relaxation of a bare slab, 2 runs (60 atoms): 106 to 182 s each on 16 vCPUs (Intel Xeon).", "r²SCAN+rVV10 relaxation of a bare film in the DFT code, 2 runs (36 atoms): 85 to 136 s each on 16 vCPUs (Intel Xeon)."]}